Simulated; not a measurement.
{"formula": "TiAuSn", "space_group": "P6_3mc", "property": "Mössbauer parameters", "of": {"nucleus": "119Sn"}, "method": {"name": "r²SCAN", "program": "dft", "known_error": "In our tests its isomer shifts missed 27 measured ones by 0.12 mm/s on average, and its splittings were typically a quarter off, and too large for tin(II)."}, "notes": ["The parameters are for atoms at rest. Velocities are for the γ ray of 23.87 keV. The splitting has the sign of eQVzz, for the excited level's tabulated quadrupole moment Q of −132 mb (Stone, IAEA, INDC(NDS)-0833, 2021).", "The hyperfine field rests on the calculated magnetic order, leaves out its orbital and dipolar parts, and isn't given as a value. At Sb in Pd₂MnSb it was 15% too large (Phys. Rev. C 13, OSTI 7362589).", "The isomer shift is against CaSnO₃ or SnO₂, from the density at the nucleus by a straight line that is fitted to the measured shifts of 27 sites. How well it ranks similar crystals hasn't been tested.", "Spin–orbit coupling is left out, which can move the gradients at and beside Au and Sn. In our tests it moved some heavy elements' by next to nothing, and Bi's in Bi₂Se₃ by over half.", "The gradients are those of the magnetic state, whose order, uneven filling of the orbitals or slight distortion can give a site a gradient or an asymmetry that the structure's symmetry forbids.", "The remaining notes are on the crystal's structure and ground state.", "r²SCAN puts grey tin, the reference for Sn, about 0.1 eV per atom too far below white tin, the metal (against the real difference in Mehl et al., arXiv:2010.07168). So a metal's formation energy can be about 0.1 eV too high for each Sn atom, as our fit to measured intermetallics also finds, with a wide scatter. That changes its energy above the hull only where elemental Sn is a competing phase.", "r²SCAN can give a metal moments that are too large, or that the real one lacks, and can choose the wrong order."], "caution": "The crystal's structure or ground state is in some doubt; see the notes after the results.", "values": {"sites": {"Sn": {"isomer_shift_mm_per_s": 1.55, "quadrupole_splitting_mm_per_s": -0.74, "Vzz_1e21_V_per_m2": 8.92, "asymmetry": 0.01, "Vzz_axis": "towards a neighbouring Au", "contact_hyperfine_field_T": null}}}, "structure": {"cell": {"a": 4.566, "c": 6.536}, "sites": [["Ti", "2a", 0, 0, 0], ["Au", "2b", "1/3", "2/3", 0.1857], ["Sn", "2b", "1/3", "2/3", 0.7645]], "relaxed_in": "r²SCAN", "starting_structure": "a guess, made by putting other elements into a known structure and scaling its cell"}, "ground_state": {"method": "r²SCAN", "program": "dft", "energy_above_hull_meV_per_atom": 112, "magnetic_order": "antiferromagnetic"}, "notes_on_the_results": {"notes": ["At Sn the calculation gives a contact hyperfine field of size 4.3 T.", "By Löwdin's projections, Sn's valence shell holds 1.48 s and 3.33 p electrons, of which the p orbital along the axis of Vzz holds 1.04 electrons, and the two across it 1.15 each on average. These counts move charge from anions to cations, so they compare only between sites with like neighbours, and to about 0.03 electron. In our tests an imbalance of under 0.2 electron followed the gradient poorly. In a few test crystals an s electron was worth about +3.6 mm/s of shift, and a p electron −0.4.", "The remaining notes are on the crystal's structure and ground state.", "In its magnetic order, a distortion strains the crystal by up to 0.5% and shifts atoms by up to 0.01 Å, which is averaged out in the structure that is given."]}, "run_times": {"this_property": ["r²SCAN single point with electric field gradients, 2 runs (12 atoms, spin-polarised): 45 s (400 k-points) and 79 s (840 k-points) on 16 vCPUs (AMD EPYC).", "r²SCAN single point (12 atoms, 400 k-points, spin-polarised): 56 s on 16 vCPUs (AMD EPYC).", "Together these used 48 vCPU-minutes."]}}